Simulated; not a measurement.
{"formula": "La3YTe6", "space_group": "R-3", "property": "relaxed structure and formation energy", "method": {"name": "r²SCAN+rVV10", "program": "dft"}, "notes": ["A learned potential took the relaxation's first steps, and DFT finished it. No distortion of lower symmetry was looked for, except any that an order of spins or orbitals brings, so the crystal may be unstable against one.", "The values with spin–orbit coupling rest on a further run, with no atom moved. All the others leave it out.", "The hull is built from a list of measured and predicted phases of these elements, in the same method. Most of those were relaxed by a learned potential and then loosely by DFT, which in a few left the potential's cell as it was.", "In our tests the cohesive energies of 22 transition metals missed by 0.4 eV per atom on average, and a compound carries its elements' errors in proportion.", "A label such as Y1 counts that element's sites, in the structure's order.", "The formation energy is relative to double hcp La, hcp Y (ferromagnetic in r²SCAN+rVV10, unlike the real metal; the moments lower that metal by about 40 meV per Y atom) and trigonal Te.", "The gap in r²SCAN+rVV10 is typically 20 to 30% too narrow, by our tests.", "With spin–orbit coupling a gap in r²SCAN+rVV10 is usually too narrow, so it needn't be nearer the real one than the gap without."], "caution": "Some of these results are doubtful; see the notes after them.", "structure": {"cell": {"a": 14.026, "c": 13.033}, "sites": [["La", "18f", 0.0481, 0.4393, 0.318], ["Y", "3a", 0, 0, 0], ["Y", "3b", 0, 0, 0.5], ["Te", "18f", 0.0349, 0.2066, 0.3878], ["Te", "18f", 0.0504, 0.2038, 0.8812]], "relaxed_in": "r²SCAN+rVV10", "before_relaxation": {"source": "a calculated one from the Alexandria database", "space_group": "R-3", "cell": {"a": 14.083, "c": 13.148}, "sites": [["La", "18f", 0.0493, 0.4402, 0.3189], ["Y", "3a", 0, 0, 0], ["Y", "3b", 0, 0, 0.5], ["Te", "18f", 0.0355, 0.2072, 0.3889], ["Te", "18f", 0.0507, 0.2057, 0.8827]]}}, "values": {"formation_energy_eV_per_atom": -1.734, "energy_above_hull_meV_per_atom": 103, "cohesive_energy_eV_per_atom": 4.94, "band_gap_eV": 1.23, "gap_is_direct": false, "least_direct_gap_eV": 1.3, "density_g_per_cm3": 5.7, "volume_Å3_per_atom": 37.01, "magnetic_order": "none", "formation_energy_with_spin_orbit_eV_per_atom": -1.728, "band_gap_with_spin_orbit_eV": 1.05, "least_direct_gap_with_spin_orbit_eV": 1.16, "dimensions_of_bonding": 3, "is_polar": false, "nearest_neighbours_Å": {"Y–Te": 3.01, "La–Te": 3.14}, "neighbours": {"La": "7 Te at 3.14 to 3.57 Å", "Y1": "6 Te at 3.01 Å [YTe₆ octahedron, angles 84 to 96°]", "Y2": "6 Te at 3.06 Å [YTe₆ octahedron, angles 81 to 99°]", "Te1": "1 Y at 3.06 Å and 4 La at 3.24 to 3.57 Å", "Te2": "1 Y at 3.01 Å and 3 La (1 at 3.14, 1 at 3.19 and 1 at 3.37 Å)"}, "lowest_mixture_of_other_formulas": [{"formula": "La2Te3", "space_group": "Pnma", "share_of_atoms": 0.75, "formation_energy_eV_per_atom": -1.885, "structure_is_by_analogy": true}, {"formula": "Y2Te3", "space_group": "Fddd", "share_of_atoms": 0.25, "formation_energy_eV_per_atom": -1.685, "structure_is_from": "the Materials Project"}], "energy_above_that_mixture_meV_per_atom": 100}, "notes_on_the_results": {"notes": ["Through its 7 Te, La shares a face with 1 Y, edges with 8 La and 1 Y, and corners with 2 La and 2 Y. Through its 6 Te, Y1 shares edges with 6 La, and corners with 6 La. Through its 6 Te, Y2 shares faces with 6 La, and corners with 6 La.", "The crystal lies 103 meV per atom above another structure of this formula, one built by analogy with a form of La₃LuSe₆, in space group Pnnm. That structure has a formation energy of −1.837 eV per atom and 33.6 Å³ per atom, and is listed with 40 atoms in its primitive cell. On its own mesh of k-points, that structure's gap is 0.3 eV in r²SCAN+rVV10 (a full calculation, which looks between those k-points, may find it up to 1 eV narrower, or closed).", "No moments survive from a start with parallel spins.", "The band gap is indirect, from Γ to the zone-boundary point k = (0.5, 0, 0.5). The least direct gap lies at the zone-boundary point k = (0.5, 0, 0.5). Here k is in the reciprocal axes of the conventional cell.", "Its band edges weren't searched for again with spin–orbit coupling, so its gap with that may be too wide."], "on_the_method": {"known_error": "On compounds with a large volume per atom in our tests, it missed measured formation enthalpies by 0.06 eV per atom and volumes by 1.7% on average. Its competing phases and elements may have used any of our builds. Put on one zero, their energies agreed within 0.13 meV per atom in nine of ten, but about one magnetic run in fifty ended in another state."}}, "run_times": {"relaxation_and_ground_state": ["The learned potential PET-MAD, first guess at the structure, which DFT may not use (20 atoms): 11 s on 4 vCPUs (Intel Xeon).", "r²SCAN+rVV10 single point (20 atoms, 3×3×3 k-mesh, spin-polarised): 16 s on 16 vCPUs (Intel Xeon).", "r²SCAN+rVV10 single point (20 atoms, 3×3×3 k-mesh): 25 s on 4 vCPUs (Intel Xeon).", "r²SCAN+rVV10 relaxation, 2 runs (20 atoms): 22 s (3×3×3 k-mesh, 7 steps) and 28 s (4×4×4 k-mesh, 2 steps) on 16 vCPUs (Intel Xeon).", "r²SCAN+rVV10 single point with band energies, 2 runs (20 atoms, 3×3×3 k-mesh): 38 s (bands at 39 k-points) and 45 s (bands at 42 k-points) on 16 vCPUs (Intel Xeon).", "r²SCAN+rVV10+SOC single point with band energies (20 atoms, 3×3×3 k-mesh, bands at 9 k-points): 52 s on 16 vCPUs (Intel Xeon).", "Together these used 56 vCPU-minutes."]}}